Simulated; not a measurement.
{"material": "amorphous Si₀.₉B₀.₁O₀.₇₈N₀.₇₈ on 4H-SiC", "family": "amorphous insulators on GaN and silicon carbide", "design": {"channel": "4H-SiC", "host": "Si", "guest": "B", "share": 0.1, "nitrogen": 0.5}, "what": "one periodic stack of amorphous Si₀.₉B₀.₁O₀.₇₈N₀.₇₈ and 4H-SiC(0001), with two interfaces", "formula": "B5C120H24N43O43Si164", "method": "Quenched from the melt with the learned potential PET-MAD, and partly relaxed in r²SCAN with the channel's inner planes held. The barriers use this stack's line-up, HSE06 edges for the channel, and dielectric-dependent PBE0 edges for the vibrating glass. The channel is two mirrored halves, whose backs are capped with hydrogen and face each other across a gap.", "check_against_measurements": {"summary": "Barriers for holes were compared with 18 photoemission values from three groups, mostly of simple oxides on GaN. A change of insulator within one group's values was 0.63 eV off, against 1.03 eV for predicting no change, but among the metal oxides alone it was hardly better than predicting no change. Barriers for electrons failed the same check (1.6 eV off, no better than no change), and oxynitrides, the interface's own dipole and the other properties are unchecked.", "properties": {"barrier for holes": {"bar": "missed, with an error in a change of 0.63 eV, where 0.5 was allowed and predicting no change gives 1.03", "least_change_taken_as_resolved": "0.65 eV"}}, "failed": {"barrier for electrons": "an error in a change of 1.63 eV, against a bar of 0.50 and 1.60 for predicting no change"}}, "known_limit": "Against 12 measured cases on GaN and SiC, ten of this method's conduction edges were within about 0.8 eV, as often high as low. MgO's was about 3 eV too low, and that of an oxide of Al and Ti 1.5 eV too high. So a change in the barrier for electrons between insulators was no better than predicting none.", "caveats": ["By our own rule, a cell is partly crystallised if its cations' strongest Bragg peak is over half a perfect crystal's. Glassy ones have 0.15 to 0.4 of it, and some lie between.", "The hybrid's gaps of these glasses can miss those of real films by about 2 eV either way. Silica's is 9.9 eV against a measured 8.9 (Afanas'ev and Stesmans, 2000), and MgO's barriers on GaN are 2.3 eV for holes and 0.1 for electrons, against a measured 1.2 and 2.8 (Supardan and colleagues, 2019)."], "against_photoemission": "This very pair wasn't compared. In the check's SiO₂ on 4H-SiC, the insulator's conduction edge over the channel's valence edge is 0.13 eV above one group's measured value, and the barrier for holes is 0.88 eV above one group's measured value. Nitrogen moves the valence edge, and this design may miss by another amount.", "quench_ps": 13.8, "partly_crystallised": false, "strongest_bragg_peak_of_the_cations": 0.188, "barriers_ev": {"electrons": 2.548, "holes": 0.309}, "r2scan_gap_at_one_k_point_ev": 0.071, "largest_force_left_ev_angstrom": 0.096, "structure_from_learned_potential": {"lattice_angstrom": [[9.228, 5.328, 0.0], [-9.228, 5.328, 0.0], [0.0, 0.0, 45.769]], "sites_fractional": [["Si", 0.9962, 0.5058, 0.5969], ["Si", 0.1629, 0.836, 0.5987], ["Si", 0.9962, 0.0012, 0.5968], ["Si", 0.16, 0.3376, 0.5975], ["Si", 0.3294, 0.6793, 0.6015], ["Si", 0.3267, 0.1671, 0.6], ["Si", 0.4926, 0.4942, 0.6002], ["Si", 0.6612, 0.8303, 0.6006], ["Si", 0.498, 0.9993, 0.5997], ["Si", 0.6625, 0.3307, 0.5979], ["Si", 0.8339, 0.6667, 0.5998], ["Si", 0.8345, 0.1737, 0.5984], ["C", 0.1648, 0.6715, 0.5848], ["C", 0.3314, 0.0018, 0.5863], ["C", 0.1639, 0.1706, 0.5846], ["C", 0.3313, 0.5073, 0.5873], ["C", 0.4982, 0.8342, 0.5859], ["C", 0.495, 0.331, 0.5855], ["C", 0.6635, 0.6641, 0.5874], ["C", 0.8277, 0.0001, 0.5863], ["C", 0.6632, 0.1644, 0.5847], ["C", 0.8274, 0.4999, 0.5845], ["C", 0.9963, 0.8335, 0.5842], ["C", 0.9965, 0.338, 0.5834], ["Si", 0.167, 0.6678, 0.5437], ["Si", 0.3331, 0.0005, 0.5443], ["Si", 0.1667, 0.1675, 0.5435], ["Si", 0.3333, 0.5022, 0.5446], ["Si", 0.4996, 0.8333, 0.5442], ["Si", 0.4987, 0.3325, 0.5439], ["Si", 0.6662, 0.666, 0.5446], ["Si", 0.8317, 0.9997, 0.5441], ["Si", 0.6659, 0.1658, 0.5436], ["Si", 0.8322, 0.5, 0.5435], ["Si", 0.9994, 0.8328, 0.5434], ["Si", 0.9991, 0.334, 0.543], ["C", 0.1667, 0.5, 0.5301], ["C", 0.3333, 0.8333, 0.5301], ["C", 0.1667, 1.0, 0.5301], ["C", 0.3333, 0.3333, 0.5301], ["C", 0.5, 0.6667, 0.5301], ["C", 0.5, 0.1667, 0.5301], ["C", 0.6667, 0.5, 0.5301], ["C", 0.8333, 0.8333, 0.5301], ["C", 0.6667, 1.0, 0.5301], ["C", 0.8333, 0.3333, 0.5301], ["C", 0.0, 0.6667, 0.5301], ["C", 0.0, 0.1667, 0.5301], ["Si", 0.1667, 0.5, 0.4887], ["Si", 0.3333, 0.8333, 0.4887], ["Si", 0.1667, 1.0, 0.4887], ["Si", 0.3333, 0.3333, 0.4887], ["Si", 0.5, 0.6667, 0.4887], ["Si", 0.5, 0.1667, 0.4887], ["Si", 0.6667, 0.5, 0.4887], ["Si", 0.8333, 0.8333, 0.4887], ["Si", 0.6667, 1.0, 0.4887], ["Si", 0.8333, 0.3333, 0.4887], ["Si", 0.0, 0.6667, 0.4887], ["Si", 0.0, 0.1667, 0.4887], ["C", 0.1667, 0.6667, 0.4749], ["C", 0.3333, 0.0, 0.4749], ["C", 0.1667, 0.1667, 0.4749], ["C", 0.3333, 0.5, 0.4749], ["C", 0.5, 0.8333, 0.4749], ["C", 0.5, 0.3333, 0.4749], ["C", 0.6667, 0.6667, 0.4749], ["C", 0.8333, 0.0, 0.4749], ["C", 0.6667, 0.1667, 0.4749], ["C", 0.8333, 0.5, 0.4749], ["C", 0.0, 0.8333, 0.4749], ["C", 0.0, 0.3333, 0.4749], ["Si", 0.1667, 0.6667, 0.4337], ["Si", 0.3333, 0.0, 0.4337], ["Si", 0.1667, 0.1667, 0.4337], ["Si", 0.3333, 0.5, 0.4337], ["Si", 0.5, 0.8333, 0.4337], ["Si", 0.5, 0.3333, 0.4337], ["Si", 0.6667, 0.6667, 0.4337], ["Si", 0.8333, 0.0, 0.4337], ["Si", 0.6667, 0.1667, 0.4337], ["Si", 0.8333, 0.5, 0.4337], ["Si", 0.0, 0.8333, 0.4337], ["Si", 0.0, 0.3333, 0.4337], ["C", 1.0, 0.5, 0.4201], ["C", 0.1667, 0.8333, 0.4201], ["C", 0.0, 0.0, 0.4201], ["C", 0.1667, 0.3333, 0.4201], ["C", 0.3333, 0.6667, 0.4201], ["C", 0.3333, 0.1667, 0.4201], ["C", 0.5, 0.5, 0.4201], ["C", 0.6667, 0.8333, 0.4201], ["C", 0.5, 1.0, 0.4201], ["C", 0.6667, 0.3333, 0.4201], ["C", 0.8333, 0.6667, 0.4201], ["C", 0.8333, 0.1667, 0.4201], ["Si", 1.0, 0.5, 0.3787], ["Si", 0.1667, 0.8333, 0.3787], ["Si", 0.0, 0.0, 0.3787], ["Si", 0.1667, 0.3333, 0.3787], ["Si", 0.3333, 0.6667, 0.3787], ["Si", 0.3333, 0.1667, 0.3787], ["Si", 0.5, 0.5, 0.3787], ["Si", 0.6667, 0.8333, 0.3787], ["Si", 0.5, 1.0, 0.3787], ["Si", 0.6667, 0.3333, 0.3787], ["Si", 0.8333, 0.6667, 0.3787], ["Si", 0.8333, 0.1667, 0.3787], ["C", 0.1667, 0.6667, 0.3649], ["C", 0.3333, 0.0, 0.3649], ["C", 0.1667, 0.1667, 0.3649], ["C", 0.3333, 0.5, 0.3649], ["C", 0.5, 0.8333, 0.3649], ["C", 0.5, 0.3333, 0.3649], ["C", 0.6667, 0.6667, 0.3649], ["C", 0.8333, 0.0, 0.3649], ["C", 0.6667, 0.1667, 0.3649], ["C", 0.8333, 0.5, 0.3649], ["C", 0.0, 0.8333, 0.3649], ["C", 0.0, 0.3333, 0.3649], ["H", 0.1667, 0.6667, 0.3415], ["H", 0.3333, 0.0, 0.3415], ["H", 0.1667, 0.1667, 0.3415], ["H", 0.3333, 0.5, 0.3415], ["H", 0.5, 0.8333, 0.3415], ["H", 0.5, 0.3333, 0.3415], ["H", 0.6667, 0.6667, 0.3415], ["H", 0.8333, 0.0, 0.3415], ["H", 0.6667, 0.1667, 0.3415], ["H", 0.8333, 0.5, 0.3415], ["H", 0.0, 0.8333, 0.3415], ["H", 0.0, 0.3333, 0.3415], ["Si", 0.0062, 0.5151, 0.0007], ["Si", 0.1661, 0.8437, 0.0028], ["Si", 0.9935, 0.9991, 0.0011], ["Si", 0.1689, 0.3373, 0.0066], ["Si", 0.3328, 0.6616, 0.9985], ["Si", 0.3402, 0.1724, 0.0006], ["Si", 0.511, 0.5074, 0.9992], ["Si", 0.6662, 0.8399, 0.0007], ["Si", 0.4814, 0.9842, 0.9985], ["Si", 0.6702, 0.3414, 0.0001], ["Si", 0.8377, 0.6727, 0.0005], ["Si", 0.8341, 0.174, 0.997], ["C", 0.174, 0.6754, 0.014], ["C", 0.3344, 0.0066, 0.0152], ["C", 0.1672, 0.1674, 0.0117], ["C", 0.3393, 0.5007, 0.0136], ["C", 0.4961, 0.8294, 0.0135], ["C", 0.5033, 0.3387, 0.0139], ["C", 0.671, 0.6732, 0.0141], ["C", 0.8344, 0.01, 0.014], ["C", 0.6606, 0.1637, 0.0095], ["C", 0.8367, 0.5046, 0.0145], ["C", 0.9984, 0.8372, 0.0155], ["C", 0.0016, 0.3404, 0.0122], ["Si", 0.1686, 0.6686, 0.0552], ["Si", 0.3345, 0.0014, 0.0557], ["Si", 0.1667, 0.1661, 0.0555], ["Si", 0.3353, 0.5009, 0.0556], ["Si", 0.4988, 0.8325, 0.0548], ["Si", 0.5011, 0.3345, 0.0552], ["Si", 0.6676, 0.6677, 0.0551], ["Si", 0.8331, 0.0018, 0.0551], ["Si", 0.665, 0.1651, 0.0537], ["Si", 0.8339, 0.5012, 0.0554], ["Si", 0.9987, 0.8332, 0.0559], ["Si", 0.9996, 0.3342, 0.0553], ["C", 0.1667, 0.5, 0.0686], ["C", 0.3333, 0.8333, 0.0686], ["C", 0.1667, 1.0, 0.0686], ["C", 0.3333, 0.3333, 0.0686], ["C", 0.5, 0.6667, 0.0686], ["C", 0.5, 0.1667, 0.0686], ["C", 0.6667, 0.5, 0.0686], ["C", 0.8333, 0.8333, 0.0686], ["C", 0.6667, 1.0, 0.0686], ["C", 0.8333, 0.3333, 0.0686], ["C", 0.0, 0.6667, 0.0686], ["C", 0.0, 0.1667, 0.0686], ["Si", 0.1667, 0.5, 0.11], ["Si", 0.3333, 0.8333, 0.11], ["Si", 0.1667, 1.0, 0.11], ["Si", 0.3333, 0.3333, 0.11], ["Si", 0.5, 0.6667, 0.11], ["Si", 0.5, 0.1667, 0.11], ["Si", 0.6667, 0.5, 0.11], ["Si", 0.8333, 0.8333, 0.11], ["Si", 0.6667, 1.0, 0.11], ["Si", 0.8333, 0.3333, 0.11], ["Si", 0.0, 0.6667, 0.11], ["Si", 0.0, 0.1667, 0.11], ["C", 0.1667, 0.6667, 0.1238], ["C", 0.3333, 0.0, 0.1238], ["C", 0.1667, 0.1667, 0.1238], ["C", 0.3333, 0.5, 0.1238], ["C", 0.5, 0.8333, 0.1238], ["C", 0.5, 0.3333, 0.1238], ["C", 0.6667, 0.6667, 0.1238], ["C", 0.8333, 0.0, 0.1238], ["C", 0.6667, 0.1667, 0.1238], ["C", 0.8333, 0.5, 0.1238], ["C", 0.0, 0.8333, 0.1238], ["C", 0.0, 0.3333, 0.1238], ["Si", 0.1667, 0.6667, 0.165], ["Si", 0.3333, 0.0, 0.165], ["Si", 0.1667, 0.1667, 0.165], ["Si", 0.3333, 0.5, 0.165], ["Si", 0.5, 0.8333, 0.165], ["Si", 0.5, 0.3333, 0.165], ["Si", 0.6667, 0.6667, 0.165], ["Si", 0.8333, 0.0, 0.165], ["Si", 0.6667, 0.1667, 0.165], ["Si", 0.8333, 0.5, 0.165], ["Si", 0.0, 0.8333, 0.165], ["Si", 0.0, 0.3333, 0.165], ["C", 1.0, 0.5, 0.1787], ["C", 0.1667, 0.8333, 0.1787], ["C", 0.0, 0.0, 0.1787], ["C", 0.1667, 0.3333, 0.1787], ["C", 0.3333, 0.6667, 0.1787], ["C", 0.3333, 0.1667, 0.1787], ["C", 0.5, 0.5, 0.1787], ["C", 0.6667, 0.8333, 0.1787], ["C", 0.5, 1.0, 0.1787], ["C", 0.6667, 0.3333, 0.1787], ["C", 0.8333, 0.6667, 0.1787], ["C", 0.8333, 0.1667, 0.1787], ["Si", 1.0, 0.5, 0.22], ["Si", 0.1667, 0.8333, 0.22], ["Si", 0.0, 0.0, 0.22], ["Si", 0.1667, 0.3333, 0.22], ["Si", 0.3333, 0.6667, 0.22], ["Si", 0.3333, 0.1667, 0.22], ["Si", 0.5, 0.5, 0.22], ["Si", 0.6667, 0.8333, 0.22], ["Si", 0.5, 1.0, 0.22], ["Si", 0.6667, 0.3333, 0.22], ["Si", 0.8333, 0.6667, 0.22], ["Si", 0.8333, 0.1667, 0.22], ["C", 0.1667, 0.6667, 0.2338], ["C", 0.3333, 0.0, 0.2338], ["C", 0.1667, 0.1667, 0.2338], ["C", 0.3333, 0.5, 0.2338], ["C", 0.5, 0.8333, 0.2338], ["C", 0.5, 0.3333, 0.2338], ["C", 0.6667, 0.6667, 0.2338], ["C", 0.8333, 0.0, 0.2338], ["C", 0.6667, 0.1667, 0.2338], ["C", 0.8333, 0.5, 0.2338], ["C", 0.0, 0.8333, 0.2338], ["C", 0.0, 0.3333, 0.2338], ["H", 0.1667, 0.6667, 0.2572], ["H", 0.3333, 0.0, 0.2572], ["H", 0.1667, 0.1667, 0.2572], ["H", 0.3333, 0.5, 0.2572], ["H", 0.5, 0.8333, 0.2572], ["H", 0.5, 0.3333, 0.2572], ["H", 0.6667, 0.6667, 0.2572], ["H", 0.8333, 0.0, 0.2572], ["H", 0.6667, 0.1667, 0.2572], ["H", 0.8333, 0.5, 0.2572], ["H", 0.0, 0.8333, 0.2572], ["H", 0.0, 0.3333, 0.2572], ["N", 0.3262, 0.9232, 0.6966], ["N", 0.0767, 0.1987, 0.7803], ["O", 0.3, 0.7006, 0.7423], ["O", 0.7119, 0.4961, 0.9142], ["Si", 0.9679, 0.0035, 0.9004], ["B", 0.1558, 0.1109, 0.8606], ["Si", 0.425, 0.5644, 0.9405], ["N", 0.4151, 0.0027, 0.8217], ["Si", 0.6188, 0.399, 0.8047], ["Si", 0.3951, 0.8611, 0.6618], ["Si", 0.4502, 0.3032, 0.7458], ["O", 0.6228, 0.6466, 0.6836], ["Si", 0.1387, 0.8545, 0.7025], ["Si", 0.291, 0.945, 0.7936], ["Si", 0.9447, 0.8459, 0.745], ["N", 0.5038, 0.1353, 0.9262], ["O", 0.8031, 0.4748, 0.8602], ["Si", 0.8234, 0.4615, 0.8946], ["N", 0.5291, 0.1013, 0.869], ["O", 0.0666, 0.4143, 0.6803], ["Si", 0.1834, 0.4546, 0.8432], ["O", 0.4726, 0.4589, 0.6353], ["N", 0.6745, 0.1739, 0.6846], ["Si", 0.9067, 0.601, 0.7179], ["Si", 0.5971, 0.1173, 0.8345], ["Si", 0.7101, 0.058, 0.7034], ["Si", 0.8125, 0.5784, 0.8321], ["N", 0.0162, 0.0777, 0.8661], ["O", 0.3154, 0.4059, 0.9257], ["O", 0.5884, 0.7429, 0.8632], ["Si", 0.142, 0.9959, 0.6484], ["O", 0.6193, 0.264, 0.8203], ["N", 0.8787, 0.9611, 0.8213], ["Si", 0.9161, 0.2647, 0.928], ["O", 0.0245, 0.5468, 0.9659], ["N", 0.7675, 0.9453, 0.6888], ["Si", 0.1168, 0.7787, 0.8977], ["O", 0.6193, 0.9686, 0.9034], ["N", 0.9597, 0.9653, 0.9634], ["O", 0.8002, 0.1347, 0.7337], ["Si", 0.0037, 0.3667, 0.6473], ["B", 0.4304, 0.1627, 0.9441], ["O", 0.5987, 0.7477, 0.8063], ["N", 0.5595, 0.9622, 0.7308], ["Si", 0.6112, 0.1207, 0.9012], ["Si", 0.6709, 0.1711, 0.6473], ["N", 0.8042, 0.4986, 0.7984], ["Si", 0.624, 0.8209, 0.8954], ["O", 0.3663, 0.9938, 0.7619], ["O", 0.9825, 0.6084, 0.8997], ["N", 0.8414, 0.2072, 0.6361], ["N", 0.2999, 0.1582, 0.6384], ["N", 0.2834, 0.1277, 0.8613], ["B", 0.8134, 0.9151, 0.9589], ["O", 0.7478, 0.1038, 0.8385], ["N", 0.0009, 0.5167, 0.6348], ["O", 0.2786, 0.1994, 0.7434], ["O", 0.8597, 0.6646, 0.6355], ["O", 0.5173, 0.3148, 0.6777], ["Si", 0.63, 0.7929, 0.6714], ["Si", 0.1334, 0.7223, 0.8334], ["Si", 0.3513, 0.0165, 0.8564], ["N", 0.4742, 0.7901, 0.6848], ["Si", 0.1575, 0.5887, 0.9423], ["N", 0.9716, 0.7407, 0.8326], ["O", 0.3527, 0.1802, 0.9643], ["O", 0.6812, 0.3807, 0.9654], ["N", 0.0237, 0.6794, 0.6879], ["O", 0.1303, 0.5759, 0.8453], ["O", 0.1327, 0.3441, 0.6325], ["O", 0.5547, 0.709, 0.7342], ["N", 0.6763, 0.8639, 0.9639], ["O", 0.0052, 0.9973, 0.6322], ["Si", 0.0036, 0.667, 0.6508], ["N", 0.2147, 0.8381, 0.8651], ["N", 0.1509, 0.8397, 0.6373], ["Si", 0.4292, 0.0235, 0.7285], ["O", 0.5256, 0.458, 0.729], ["O", 0.6489, 0.8122, 0.6364], ["N", 0.0445, 0.8889, 0.9123], ["O", 0.853, 0.2779, 0.7833], ["N", 0.6281, 0.5345, 0.8295], ["B", 0.6942, 0.029, 0.7506], ["Si", 0.002, 0.8384, 0.9485], ["Si", 0.7552, 0.8727, 0.7939], ["N", 0.9797, 0.5579, 0.7477], ["Si", 0.0239, 0.3091, 0.7913], ["N", 0.7902, 0.282, 0.9058], ["O", 0.1383, 0.3205, 0.7268], ["O", 0.2028, 0.4019, 0.8756], ["Si", 0.9877, 0.886, 0.8098], ["N", 0.5243, 0.2092, 0.7291], ["O", 0.3571, 0.5358, 0.8321], ["Si", 0.9152, 0.1182, 0.8384], ["O", 0.0203, 0.1658, 0.6803], ["N", 0.8109, 0.6931, 0.7265], ["O", 0.5154, 0.6868, 0.9164], ["O", 0.8516, 0.2027, 0.9614], ["O", 0.7727, 0.4444, 0.7057], ["N", 0.036, 0.2964, 0.8298], ["Si", 0.5368, 0.6332, 0.8336], ["N", 0.8485, 0.6775, 0.9619], ["Si", 0.156, 0.6441, 0.7651], ["Si", 0.1147, 0.1809, 0.7469], ["Si", 0.3958, 0.3218, 0.658], ["O", 0.6563, 0.3061, 0.6335], ["N", 0.0951, 0.8363, 0.7379], ["O", 0.497, 0.3444, 0.7799], ["Si", 0.9579, 0.0093, 0.6951], ["N", 0.5163, 0.0069, 0.6384], ["N", 0.0769, 0.4278, 0.9249], ["N", 0.0941, 0.4919, 0.7865], ["O", 0.2993, 0.3581, 0.6802], ["N", 0.5384, 0.5266, 0.9613], ["Si", 0.6955, 0.5238, 0.9483], ["N", 0.3118, 0.6098, 0.9616], ["O", 0.4074, 0.9156, 0.9656], ["Si", 0.142, 0.3231, 0.692], ["O", 0.7063, 0.972, 0.7754], ["N", 0.1596, 0.8697, 0.966], ["N", 0.9802, 0.0152, 0.732], ["Si", 0.6318, 0.6238, 0.7188], ["N", 0.0101, 0.173, 0.9166], ["O", 0.3297, 0.7246, 0.6367], ["N", 0.2229, 0.7599, 0.9259], ["O", 0.1625, 0.985, 0.8029], ["N", 0.8752, 0.8229, 0.7796], ["N", 0.1969, 0.7605, 0.7966], ["B", 0.275, 0.8601, 0.9509], ["Si", 0.4511, 0.7712, 0.7232], ["Si", 0.9105, 0.4508, 0.7783], ["O", 0.7965, 0.8809, 0.9038], ["Si", 0.6264, 0.2959, 0.6992], ["Si", 0.1615, 0.3463, 0.9084], ["N", 0.0824, 0.96, 0.6832]]}, "structure_after_r2scan": {"lattice_angstrom": [[9.228, 5.328, 0.0], [-9.228, 5.328, 0.0], [0.0, 0.0, 45.769]], "sites_fractional": [["Si", 0.9977, 0.5025, 0.5968], ["Si", 0.1638, 0.8333, 0.5983], ["Si", 0.9979, 0.9991, 0.5968], ["Si", 0.1618, 0.3352, 0.5972], ["Si", 0.3309, 0.6764, 0.6013], ["Si", 0.3285, 0.1651, 0.5997], ["Si", 0.4943, 0.4912, 0.6002], ["Si", 0.6622, 0.8267, 0.6006], ["Si", 0.4994, 0.9966, 0.5997], ["Si", 0.6642, 0.328, 0.5978], ["Si", 0.8353, 0.6643, 0.5994], ["Si", 0.8364, 0.1713, 0.5983], ["C", 0.1657, 0.6688, 0.5846], ["C", 0.3328, 0.9997, 0.5861], ["C", 0.1652, 0.1687, 0.5844], ["C", 0.3331, 0.5049, 0.5872], ["C", 0.4998, 0.832, 0.5857], ["C", 0.497, 0.329, 0.5852], ["C", 0.6645, 0.6615, 0.5873], ["C", 0.8289, 0.9976, 0.5864], ["C", 0.6648, 0.1623, 0.5845], ["C", 0.8287, 0.4972, 0.5844], ["C", 0.9973, 0.8317, 0.5839], ["C", 0.9983, 0.3356, 0.5831], ["Si", 0.167, 0.6673, 0.5437], ["Si", 0.3334, 0.0001, 0.5443], ["Si", 0.1669, 0.1673, 0.5436], ["Si", 0.3337, 0.502, 0.5447], ["Si", 0.4999, 0.8329, 0.5443], ["Si", 0.4991, 0.3322, 0.544], ["Si", 0.6663, 0.6654, 0.5447], ["Si", 0.8318, 0.9992, 0.5443], ["Si", 0.666, 0.1652, 0.5437], ["Si", 0.8322, 0.4995, 0.5435], ["Si", 0.9993, 0.8325, 0.5434], ["Si", 0.9993, 0.3336, 0.5429], ["C", 0.1667, 0.5, 0.5301], ["C", 0.3333, 0.8333, 0.5301], ["C", 0.1667, 1.0, 0.5301], ["C", 0.3333, 0.3333, 0.5301], ["C", 0.5, 0.6667, 0.5301], ["C", 0.5, 0.1667, 0.5301], ["C", 0.6667, 0.5, 0.5301], ["C", 0.8333, 0.8333, 0.5301], ["C", 0.6667, 1.0, 0.5301], ["C", 0.8333, 0.3333, 0.5301], ["C", 0.0, 0.6667, 0.5301], ["C", 0.0, 0.1667, 0.5301], ["Si", 0.1667, 0.5, 0.4887], ["Si", 0.3333, 0.8333, 0.4887], ["Si", 0.1667, 1.0, 0.4887], ["Si", 0.3333, 0.3333, 0.4887], ["Si", 0.5, 0.6667, 0.4887], ["Si", 0.5, 0.1667, 0.4887], ["Si", 0.6667, 0.5, 0.4887], ["Si", 0.8333, 0.8333, 0.4887], ["Si", 0.6667, 1.0, 0.4887], ["Si", 0.8333, 0.3333, 0.4887], ["Si", 0.0, 0.6667, 0.4887], ["Si", 0.0, 0.1667, 0.4887], ["C", 0.1667, 0.6667, 0.4749], ["C", 0.3333, 0.0, 0.4749], ["C", 0.1667, 0.1667, 0.4749], ["C", 0.3333, 0.5, 0.4749], ["C", 0.5, 0.8333, 0.4749], ["C", 0.5, 0.3333, 0.4749], ["C", 0.6667, 0.6667, 0.4749], ["C", 0.8333, 0.0, 0.4749], ["C", 0.6667, 0.1667, 0.4749], ["C", 0.8333, 0.5, 0.4749], ["C", 0.0, 0.8333, 0.4749], ["C", 0.0, 0.3333, 0.4749], ["Si", 0.1667, 0.6667, 0.4337], ["Si", 0.3333, 0.0, 0.4337], ["Si", 0.1667, 0.1667, 0.4337], ["Si", 0.3333, 0.5, 0.4337], ["Si", 0.5, 0.8333, 0.4337], ["Si", 0.5, 0.3333, 0.4337], ["Si", 0.6667, 0.6667, 0.4337], ["Si", 0.8333, 0.0, 0.4337], ["Si", 0.6667, 0.1667, 0.4337], ["Si", 0.8333, 0.5, 0.4337], ["Si", 0.0, 0.8333, 0.4337], ["Si", 0.0, 0.3333, 0.4337], ["C", 1.0, 0.5, 0.4201], ["C", 0.1667, 0.8333, 0.4201], ["C", 0.0, 0.0, 0.4201], ["C", 0.1667, 0.3333, 0.4201], ["C", 0.3333, 0.6667, 0.4201], ["C", 0.3333, 0.1667, 0.4201], ["C", 0.5, 0.5, 0.4201], ["C", 0.6667, 0.8333, 0.4201], ["C", 0.5, 1.0, 0.4201], ["C", 0.6667, 0.3333, 0.4201], ["C", 0.8333, 0.6667, 0.4201], ["C", 0.8333, 0.1667, 0.4201], ["Si", 1.0, 0.5, 0.3787], ["Si", 0.1667, 0.8333, 0.3787], ["Si", 0.0, 0.0, 0.3787], ["Si", 0.1667, 0.3333, 0.3787], ["Si", 0.3333, 0.6667, 0.3787], ["Si", 0.3333, 0.1667, 0.3787], ["Si", 0.5, 0.5, 0.3787], ["Si", 0.6667, 0.8333, 0.3787], ["Si", 0.5, 1.0, 0.3787], ["Si", 0.6667, 0.3333, 0.3787], ["Si", 0.8333, 0.6667, 0.3787], ["Si", 0.8333, 0.1667, 0.3787], ["C", 0.1667, 0.6667, 0.3649], ["C", 0.3333, 0.0, 0.3649], ["C", 0.1667, 0.1667, 0.3649], ["C", 0.3333, 0.5, 0.3649], ["C", 0.5, 0.8333, 0.3649], ["C", 0.5, 0.3333, 0.3649], ["C", 0.6667, 0.6667, 0.3649], ["C", 0.8333, 0.0, 0.3649], ["C", 0.6667, 0.1667, 0.3649], ["C", 0.8333, 0.5, 0.3649], ["C", 0.0, 0.8333, 0.3649], ["C", 0.0, 0.3333, 0.3649], ["H", 0.1667, 0.6667, 0.3415], ["H", 0.3333, 0.0, 0.3415], ["H", 0.1667, 0.1667, 0.3415], ["H", 0.3333, 0.5, 0.3415], ["H", 0.5, 0.8333, 0.3415], ["H", 0.5, 0.3333, 0.3415], ["H", 0.6667, 0.6667, 0.3415], ["H", 0.8333, 0.0, 0.3415], ["H", 0.6667, 0.1667, 0.3415], ["H", 0.8333, 0.5, 0.3415], ["H", 0.0, 0.8333, 0.3415], ["H", 0.0, 0.3333, 0.3415], ["Si", 0.0055, 0.5102, 0.0005], ["Si", 0.1661, 0.84, 0.0022], ["Si", 0.994, 0.9959, 0.0004], ["Si", 0.1696, 0.3358, 0.0045], ["Si", 0.333, 0.6576, 0.9981], ["Si", 0.3401, 0.1689, 0.0001], ["Si", 0.5106, 0.5036, 0.9992], ["Si", 0.6663, 0.8367, 0.0002], ["Si", 0.4816, 0.9802, 0.9982], ["Si", 0.6699, 0.3374, 0.9999], ["Si", 0.8368, 0.6687, 0.0001], ["Si", 0.8347, 0.1709, 0.997], ["C", 0.1732, 0.6717, 0.0138], ["C", 0.3344, 0.0034, 0.0149], ["C", 0.1674, 0.1647, 0.0116], ["C", 0.3402, 0.4987, 0.014], ["C", 0.4966, 0.8266, 0.0135], ["C", 0.503, 0.3351, 0.0139], ["C", 0.6707, 0.6701, 0.014], ["C", 0.8347, 0.0069, 0.0139], ["C", 0.6608, 0.1609, 0.0095], ["C", 0.8363, 0.5013, 0.0144], ["C", 0.9984, 0.834, 0.0152], ["C", 0.0008, 0.3372, 0.0127], ["Si", 0.1686, 0.668, 0.0549], ["Si", 0.3344, 0.001, 0.0554], ["Si", 0.1667, 0.1661, 0.055], ["Si", 0.3353, 0.5002, 0.0554], ["Si", 0.4988, 0.8318, 0.0547], ["Si", 0.5008, 0.3339, 0.0549], ["Si", 0.6675, 0.6672, 0.0549], ["Si", 0.8334, 0.0015, 0.0548], ["Si", 0.6648, 0.1644, 0.0535], ["Si", 0.8339, 0.5007, 0.0551], ["Si", 0.9987, 0.8327, 0.0556], ["Si", 0.9999, 0.3338, 0.055], ["C", 0.1667, 0.5, 0.0686], ["C", 0.3333, 0.8333, 0.0686], ["C", 0.1667, 1.0, 0.0686], ["C", 0.3333, 0.3333, 0.0686], ["C", 0.5, 0.6667, 0.0686], ["C", 0.5, 0.1667, 0.0686], ["C", 0.6667, 0.5, 0.0686], ["C", 0.8333, 0.8333, 0.0686], ["C", 0.6667, 1.0, 0.0686], ["C", 0.8333, 0.3333, 0.0686], ["C", 0.0, 0.6667, 0.0686], ["C", 0.0, 0.1667, 0.0686], ["Si", 0.1667, 0.5, 0.11], ["Si", 0.3333, 0.8333, 0.11], ["Si", 0.1667, 1.0, 0.11], ["Si", 0.3333, 0.3333, 0.11], ["Si", 0.5, 0.6667, 0.11], ["Si", 0.5, 0.1667, 0.11], ["Si", 0.6667, 0.5, 0.11], ["Si", 0.8333, 0.8333, 0.11], ["Si", 0.6667, 1.0, 0.11], ["Si", 0.8333, 0.3333, 0.11], ["Si", 0.0, 0.6667, 0.11], ["Si", 0.0, 0.1667, 0.11], ["C", 0.1667, 0.6667, 0.1238], ["C", 0.3333, 0.0, 0.1238], ["C", 0.1667, 0.1667, 0.1238], ["C", 0.3333, 0.5, 0.1238], ["C", 0.5, 0.8333, 0.1238], ["C", 0.5, 0.3333, 0.1238], ["C", 0.6667, 0.6667, 0.1238], ["C", 0.8333, 0.0, 0.1238], ["C", 0.6667, 0.1667, 0.1238], ["C", 0.8333, 0.5, 0.1238], ["C", 0.0, 0.8333, 0.1238], ["C", 0.0, 0.3333, 0.1238], ["Si", 0.1667, 0.6667, 0.165], ["Si", 0.3333, 0.0, 0.165], ["Si", 0.1667, 0.1667, 0.165], ["Si", 0.3333, 0.5, 0.165], ["Si", 0.5, 0.8333, 0.165], ["Si", 0.5, 0.3333, 0.165], ["Si", 0.6667, 0.6667, 0.165], ["Si", 0.8333, 0.0, 0.165], ["Si", 0.6667, 0.1667, 0.165], ["Si", 0.8333, 0.5, 0.165], ["Si", 0.0, 0.8333, 0.165], ["Si", 0.0, 0.3333, 0.165], ["C", 1.0, 0.5, 0.1787], ["C", 0.1667, 0.8333, 0.1787], ["C", 0.0, 0.0, 0.1787], ["C", 0.1667, 0.3333, 0.1787], ["C", 0.3333, 0.6667, 0.1787], ["C", 0.3333, 0.1667, 0.1787], ["C", 0.5, 0.5, 0.1787], ["C", 0.6667, 0.8333, 0.1787], ["C", 0.5, 1.0, 0.1787], ["C", 0.6667, 0.3333, 0.1787], ["C", 0.8333, 0.6667, 0.1787], ["C", 0.8333, 0.1667, 0.1787], ["Si", 1.0, 0.5, 0.22], ["Si", 0.1667, 0.8333, 0.22], ["Si", 0.0, 0.0, 0.22], ["Si", 0.1667, 0.3333, 0.22], ["Si", 0.3333, 0.6667, 0.22], ["Si", 0.3333, 0.1667, 0.22], ["Si", 0.5, 0.5, 0.22], ["Si", 0.6667, 0.8333, 0.22], ["Si", 0.5, 1.0, 0.22], ["Si", 0.6667, 0.3333, 0.22], ["Si", 0.8333, 0.6667, 0.22], ["Si", 0.8333, 0.1667, 0.22], ["C", 0.1667, 0.6667, 0.2338], ["C", 0.3333, 0.0, 0.2338], ["C", 0.1667, 0.1667, 0.2338], ["C", 0.3333, 0.5, 0.2338], ["C", 0.5, 0.8333, 0.2338], ["C", 0.5, 0.3333, 0.2338], ["C", 0.6667, 0.6667, 0.2338], ["C", 0.8333, 0.0, 0.2338], ["C", 0.6667, 0.1667, 0.2338], ["C", 0.8333, 0.5, 0.2338], ["C", 0.0, 0.8333, 0.2338], ["C", 0.0, 0.3333, 0.2338], ["H", 0.1667, 0.6667, 0.2572], ["H", 0.3333, 0.0, 0.2572], ["H", 0.1667, 0.1667, 0.2572], ["H", 0.3333, 0.5, 0.2572], ["H", 0.5, 0.8333, 0.2572], ["H", 0.5, 0.3333, 0.2572], ["H", 0.6667, 0.6667, 0.2572], ["H", 0.8333, 0.0, 0.2572], ["H", 0.6667, 0.1667, 0.2572], ["H", 0.8333, 0.5, 0.2572], ["H", 0.0, 0.8333, 0.2572], ["H", 0.0, 0.3333, 0.2572], ["N", 0.3301, 0.9151, 0.6958], ["N", 0.0765, 0.1822, 0.78], ["O", 0.3039, 0.6871, 0.7419], ["O", 0.7107, 0.4863, 0.9139], ["Si", 0.9673, 0.9913, 0.9005], ["B", 0.1578, 0.0962, 0.8609], ["Si", 0.4226, 0.5528, 0.9406], ["N", 0.4178, 0.9876, 0.8216], ["Si", 0.6216, 0.3827, 0.8047], ["Si", 0.4009, 0.8555, 0.662], ["Si", 0.4541, 0.2913, 0.7458], ["O", 0.6256, 0.6362, 0.6833], ["Si", 0.1417, 0.8458, 0.7015], ["Si", 0.2946, 0.9292, 0.7934], ["Si", 0.9443, 0.8338, 0.7448], ["N", 0.4963, 0.1184, 0.9258], ["O", 0.8036, 0.4588, 0.86], ["Si", 0.8219, 0.449, 0.8946], ["N", 0.5303, 0.0882, 0.8687], ["O", 0.0723, 0.4082, 0.6804], ["Si", 0.1855, 0.4381, 0.8431], ["O", 0.475, 0.4529, 0.6352], ["N", 0.6791, 0.167, 0.6846], ["Si", 0.9165, 0.5969, 0.7184], ["Si", 0.5987, 0.1009, 0.8345], ["Si", 0.7143, 0.0495, 0.7032], ["Si", 0.8152, 0.5628, 0.8318], ["N", 0.0175, 0.0619, 0.8662], ["O", 0.3137, 0.3941, 0.9258], ["O", 0.5889, 0.7276, 0.8632], ["Si", 0.1463, 0.9923, 0.6482], ["O", 0.6232, 0.2465, 0.8194], ["N", 0.882, 0.946, 0.8212], ["Si", 0.9154, 0.2543, 0.9278], ["O", 0.0233, 0.5381, 0.9656], ["N", 0.7711, 0.9366, 0.6882], ["Si", 0.1158, 0.7667, 0.8975], ["O", 0.6176, 0.9553, 0.9032], ["N", 0.9575, 0.9572, 0.9628], ["O", 0.8048, 0.1226, 0.7335], ["Si", 0.0073, 0.3633, 0.6474], ["B", 0.4288, 0.1541, 0.9436], ["O", 0.6003, 0.7326, 0.8064], ["N", 0.563, 0.9512, 0.7305], ["Si", 0.6086, 0.1069, 0.9013], ["Si", 0.6739, 0.1668, 0.6475], ["N", 0.8065, 0.4833, 0.798], ["Si", 0.6228, 0.8076, 0.8952], ["O", 0.3645, 0.9775, 0.7611], ["O", 0.981, 0.5965, 0.8996], ["N", 0.8447, 0.206, 0.6358], ["N", 0.3042, 0.1549, 0.6381], ["N", 0.2868, 0.1159, 0.8606], ["B", 0.8114, 0.9075, 0.9582], ["O", 0.7486, 0.0861, 0.8383], ["N", 0.0044, 0.5128, 0.6345], ["O", 0.2824, 0.1885, 0.7427], ["O", 0.8625, 0.6605, 0.6349], ["O", 0.5243, 0.3102, 0.6777], ["Si", 0.6329, 0.7831, 0.6714], ["Si", 0.1369, 0.7069, 0.8334], ["Si", 0.3523, 0.0027, 0.8561], ["N", 0.4776, 0.7802, 0.6846], ["Si", 0.1558, 0.5782, 0.942], ["N", 0.9747, 0.7241, 0.8319], ["O", 0.3539, 0.1761, 0.9639], ["O", 0.6797, 0.3729, 0.9651], ["N", 0.0267, 0.6718, 0.6871], ["O", 0.1331, 0.5601, 0.8451], ["O", 0.135, 0.3408, 0.6321], ["O", 0.5586, 0.6976, 0.7338], ["N", 0.6751, 0.8582, 0.9635], ["O", 0.0106, 0.9957, 0.632], ["Si", 0.0061, 0.6628, 0.6503], ["N", 0.2151, 0.8238, 0.865], ["N", 0.1509, 0.8355, 0.6366], ["Si", 0.4327, 0.0121, 0.7283], ["O", 0.5295, 0.4459, 0.7289], ["O", 0.6485, 0.8034, 0.6362], ["N", 0.0431, 0.8777, 0.912], ["O", 0.8566, 0.2631, 0.7829], ["N", 0.631, 0.5194, 0.8289], ["B", 0.6989, 0.0161, 0.7504], ["Si", 0.0001, 0.8294, 0.9482], ["Si", 0.7571, 0.8573, 0.794], ["N", 0.9867, 0.5457, 0.7477], ["Si", 0.0253, 0.2931, 0.7916], ["N", 0.7874, 0.2695, 0.906], ["O", 0.1414, 0.3098, 0.727], ["O", 0.2042, 0.3868, 0.8756], ["Si", 0.9896, 0.8693, 0.8097], ["N", 0.528, 0.1978, 0.729], ["O", 0.3593, 0.519, 0.8319], ["Si", 0.9166, 0.1011, 0.8386], ["O", 0.0221, 0.1577, 0.6805], ["N", 0.8132, 0.6825, 0.726], ["O", 0.5126, 0.6743, 0.9162], ["O", 0.853, 0.1954, 0.9614], ["O", 0.7799, 0.4374, 0.7061], ["N", 0.0379, 0.2794, 0.8297], ["Si", 0.5389, 0.617, 0.8336], ["N", 0.8464, 0.6696, 0.9615], ["Si", 0.1622, 0.6283, 0.7656], ["Si", 0.1191, 0.1695, 0.7467], ["Si", 0.4016, 0.3166, 0.6582], ["O", 0.6583, 0.3009, 0.6332], ["N", 0.0892, 0.8165, 0.7364], ["O", 0.4996, 0.3291, 0.7799], ["Si", 0.9606, 0.0002, 0.695], ["N", 0.52, 0.0027, 0.6383], ["N", 0.0763, 0.4177, 0.9244], ["N", 0.0985, 0.4748, 0.7861], ["O", 0.3018, 0.3501, 0.6801], ["N", 0.5379, 0.5187, 0.9612], ["Si", 0.694, 0.5154, 0.9479], ["N", 0.309, 0.5978, 0.9614], ["O", 0.405, 0.9049, 0.9658], ["Si", 0.1446, 0.3145, 0.6922], ["O", 0.7095, 0.9552, 0.7747], ["N", 0.1588, 0.8637, 0.9654], ["N", 0.9848, 0.0042, 0.7317], ["Si", 0.6347, 0.6118, 0.7186], ["N", 0.0081, 0.1619, 0.9163], ["O", 0.332, 0.7222, 0.6363], ["N", 0.221, 0.7495, 0.926], ["O", 0.1638, 0.9665, 0.8022], ["N", 0.8772, 0.8084, 0.7794], ["N", 0.2038, 0.7449, 0.7966], ["B", 0.2735, 0.8516, 0.9507], ["Si", 0.4556, 0.7603, 0.7231], ["Si", 0.9149, 0.4368, 0.7782], ["O", 0.7953, 0.8687, 0.9038], ["Si", 0.6328, 0.29, 0.6997], ["Si", 0.1605, 0.3345, 0.9084], ["N", 0.0866, 0.9538, 0.6828]]}, "definitions": "The barrier for holes is the channel's valence edge less the insulator's, and that for electrons is the insulator's conduction edge less the channel's. By our own rule, the glass's valence edge passes over one filled level for every 20 anions, which in oxides usually puts it 0.2 to 0.7 eV under the highest, and with nitrogen can put it further. Its conduction edge passes over up to as many empty levels that are spread over fewer than ten atoms.", "run_times": ["r²SCAN and HSE06 on the channel's crystal (8 atoms): 8 s on 16 vCPUs (Intel Xeon).", "melt, quench and vibrations of the glass with PET-MAD, 6 runs (128 atoms): 1,147 to 2,324 s each on 4 vCPUs (AMD EPYC, Intel Xeon).", "r²SCAN relaxation of the glass in the DFT code, 6 runs (128 atoms): 205 to 274 s each on 16 vCPUs (AMD EPYC, Intel Xeon).", "levels of the glass in the DFT code, once with HSE06 and twice with dielectric-dependent PBE0, 6 runs (128 atoms): 194 to 279 s each on 16 vCPUs (AMD EPYC, Intel Xeon).", "melt and quench of the insulator on the channel with PET-MAD, 10 runs (303 atoms): 920 to 2,549 s each on 16 vCPUs (AMD EPYC, Intel Xeon).", "r²SCAN relaxation of the stack in the DFT code, 10 runs (399 atoms): 136 to 517 s each on 16 vCPUs (AMD EPYC, Intel Xeon)."]}